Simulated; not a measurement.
{"formula": "MnRh4Sn2", "space_group": "R-3m", "property": "altermagnetism and spin splitting", "method": {"name": "r²SCAN", "program": "dft", "known_error": "Its classing of a given order agreed with a second analysis for all 137 antiferromagnets in our tests, so it is as sure as the calculated order and structure."}, "notes": ["The values leave out spin–orbit coupling.", "The remaining notes are on the crystal's structure and ground state.", "r²SCAN can give a metal moments that are too large, or that the real one lacks, and can choose the wrong order."], "structure": {"cell": {"a": 4.343, "c": 21.352}, "sites": [["Mn", "3a", 0, 0, 0], ["Rh", "6c", 0, 0, 0.1239], ["Rh", "6c", 0, 0, 0.3738], ["Sn", "6c", 0, 0, 0.2466]], "relaxed_in": "r²SCAN", "starting_structure": "a calculated one from the Alexandria database"}, "values": {"is_altermagnet": false, "largest_spin_moment_within_a_sphere_μB": 3.93}, "ground_state": {"method": "r²SCAN", "program": "dft", "energy_above_hull_meV_per_atom": 71, "magnetic_order": "antiferromagnetic"}, "notes_on_the_results": {"notes": ["In the calculated order, spins are parallel out to 7.52 Å, and opposed in all of the Mn–Mn pairs at 7.55 Å and in none at 8.69 Å. The real crystal's pattern can be another.", "It isn't an altermagnet, since a translation takes one spin's atoms to the other's, which makes the two spins' bands the same at every k-point. None of the orders that were searched is one."]}}